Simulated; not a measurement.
{"fragment": "cyclo[C(C(C)(CH))CHCHCCHCH]", "formula": "C9H5", "face": "Ru(10-11)", "about": "Part of a network of reactions for the thermal atomic layer deposition of Ru on itself. The slab was cut from the crystal at rev-vdW-DF2's lattice (a = 2.711, c = 4.276 Å), and is 6.5 Å thick, with its lowest 50% of atoms held. In rev-vdW-DF2 its surface energy is 10% above that of the lowest face that was tried, (0001). In rev-vdW-DF2's tests of this slab with Cl, CO and an adatom, a finer k-mesh than the energies' moved an energy of adsorption by up to 0.02 eV (1.0%), a wider cell (where the site was the same) by 0.008 eV (0.4%), and more held layers by 0.09 eV (4.8%), where the percentages are of those energies' mean size.", "method": "Plane-wave PAW DFT. rev-vdW-DF2 made the structures and vibrations, from starts that learned potentials proposed, and r²SCAN+rVV10, optB88-vdW and RPBE are single points on those structures. optB88-vdW is close kin to rev-vdW-DF2, so their agreement shows little, and RPBE has no dispersion, so it binds large fragments too weakly. A star marks what is adsorbed. Each fragment is alone in its cell on a clean face, where a film that grows is crowded and rough. Energies are electronic, with no zero-point energy unless they say so. The slab is Ru56, with its lowest 28 atoms held, in a cell of 0.93 nm² by 22.5 Å, with a dipole correction. Its k-mesh is 2×2 shifted for structures and 3×3 for energies, which are extrapolated from a Gaussian smearing of 0.2 eV. Each energy had a search for lower electronic states. rev-vdW-DF2's also tested for a magnet, and the other methods have spin only where it found one. Free molecules and solids were relaxed in rev-vdW-DF2 too, in cells and meshes of their own, and each method has one cutoff for them and the slab. Atoms count as bonded within 1.22 times the sum of their covalent radii plus 0.1 Å, and hollows of different stacking aren't told apart. Wavenumbers are with the slab held still, so by the reduced mass the stretch of a bond to one of its atoms is too low, by up to about half where that atom is much the lighter.", "search": "The learned potential PET-MAD relaxed 112 starts, which were made by docking it at random sites. It then tried 96 changes to the lowest. Another learned potential relaxed 144 more starts. DFT relaxed 3 of the proposed structures.", "known_errors": ["Against 9 binding energies of H, O and small molecules on Ru, Rh and Ir, derived from measurements, the mean absolute error was 0.33 eV (29% of the mean size) in rev-vdW-DF2, 0.49 (43%) in r²SCAN+rVV10, 0.33 (29%) in optB88-vdW and 0.29 (25%) in RPBE. In rev-vdW-DF2, all of them were too strong. RPBE's error is mostly that of NH₃ and two alkanes, which it binds too weakly or not at all. In rev-vdW-DF2, 7 differences between them of over 0.2 eV (0.61 on average) were 25% off, and 100% had the right sign. So rev-vdW-DF2 missed our pass mark (0.2 eV and 25%, with differences under 50% off and 85% right in sign). Trends between faces are barely tested. No measured case had a halogen, a precursor or a large ligand, or was on Mo or a compound.", "A random 75 early fragments were searched again, about three times as hard and from another seed. In rev-vdW-DF2 that found a state over 0.1 eV lower (3% of a mean formation energy) in 6 of them, by at most 0.8 eV. The larger ones among them had had about 50 to 65 starts on PET-MAD, where later ones have 112."], "first_starts_that_became_something_else_on_PET-MAD": {"cyclo[C(C(C)(CH))CCHCCHCH]* + H*": 6, "cyclo[C(C(C)(CH))CHCCCHCH]* + H*": 5, "[C][C]1[CH][CH]2[CH][C][CH][CH][C]12*": 2, "cyclo[C(CCCH)CHCHCCHCH]*": 2, "others": 7}, "formation_energy_eV": {"reaction": "9 CH4(g) → cyclo[C(C(C)(CH))CHCHCCHCH]* + 15.5 H2(g)", "rev-vdW-DF2": 8.02, "r²SCAN+rVV10": 9.04, "optB88-vdW": 8.39, "RPBE": 11.46, "range": "3.44 eV, 37% of their mean size (1.02 eV without RPBE)", "signs": "agree"}, "in_rev-vdW-DF2": {"bonded": "C to 4 Ru; C to 1 Ru (×6); C to 2 Ru; C to 3 Ru", "bonds_to_the_slab_Å": {"C1–Ru(s)": [2.09, 2.12, 2.19, 2.31], "C2–Ru(s)": [2.18], "C3–Ru(s)": [2.08, 2.1], "C5–Ru(s)": [2.26], "C6–Ru(s)": [2.49], "C8–Ru(s)": [2.14], "C10–Ru(s)": [2.05, 2.39, 2.51], "C11–Ru(s)": [2.15], "C13–Ru(s)": [2.26]}, "own_bonds_Å": {"C1–C2": 1.47, "C2–C3": 1.5, "C2–C5": 1.47, "C5–C6": 1.45, "C6–C8": 1.43, "C8–C10": 1.47, "C10–C11": 1.45, "C5–C13": 1.48, "C11–C13": 1.43}, "bader_charge_e": -1.45, "bader_charges_e": {"C1": -0.56, "C2": -0.05, "C3": -0.36, "C5": -0.08, "C6": -0.1, "C8": -0.11, "C10": -0.27, "C11": -0.1, "C13": -0.12}, "work_function_eV": {"clean": 5.2, "with_it": 4.4}, "d_band_centre_of_the_bonded_atoms_when_clean_eV": -1.38, "largest_move_of_a_slab_atom_Å": 0.18, "wavenumbers_cm-1": "120 162 212 272 315 346 376 403 443 470 503 519 526 557 562 605 627 647 700 742 769 812 825 919 929 965 999 1022 1082 1106 1172 1193 1247 1291 1322 1336 1390 2989 3016 3058 3060 3080", "poses_and_their_eV_above_it_on_the_structures_mesh": [["C to 4 Ru; C to 1 Ru (×6); C to 2 Ru; C to 3 Ru", 0.0], ["C to 4 Ru; C to 1 Ru (×6); C to 2 Ru (×2)", 0.31], ["C to 3 Ru; C to 1 Ru (×6); C to 2 Ru (×2)", 0.53]], "structure_Å": "C1 0.00 0.00 0.93; C2 1.24 -0.27 1.67; C3 2.23 0.85 1.50; H4 2.49 1.49 2.36; C5 1.72 -1.63 1.93; C6 0.88 -2.81 1.94; H7 -0.18 -2.70 2.20; C8 1.46 -4.12 1.91; H9 0.90 -4.98 2.29; C10 2.91 -4.24 1.66; C11 3.73 -3.15 2.18; H12 4.74 -3.33 2.54; C13 3.16 -1.84 2.20; H14 3.72 -1.02 2.63; Ru(s) 1.32 -1.28 -0.26; Ru(s) 1.33 1.47 -0.27; Ru(s) -1.38 -1.29 0.04; Ru(s) -1.31 1.44 0.08; Ru(s) 3.58 0.16 0.06; Ru(s) 1.26 -3.99 -0.23; Ru(s) 3.65 -2.57 0.11; Ru(s) 3.55 -5.41 0.10"}, "run_times": ["a search for a fragment's poses with the learned potential PET-MAD (70 atoms): 614 s on 16 vCPUs (AMD EPYC).", "relaxations with a learned potential, and not DFT (70 atoms): 27 s on one shared H100.", "rev-vdW-DF2 relaxation of a slab, 4 runs (56 to 70 atoms): 27 to 268 s each on 16 vCPUs (AMD EPYC, Intel Xeon).", "rev-vdW-DF2 single point on a slab, with a search for lower electronic states, 3 runs (56 to 70 atoms): 19 to 218 s each on 16 vCPUs (AMD EPYC).", "r²SCAN+rVV10 single point on a slab, with a search for lower electronic states, 2 runs (56 to 70 atoms): 134 to 495 s each on 16 vCPUs (AMD EPYC, Intel Xeon).", "optB88-vdW single point on a slab, with a search for lower electronic states, 2 runs (56 to 70 atoms): 45 to 149 s each on 16 vCPUs (AMD EPYC, Intel Xeon).", "RPBE single point on a slab, with a search for lower electronic states, 2 runs (56 to 70 atoms): 46 to 65 s each on 16 vCPUs (AMD EPYC, Intel Xeon).", "rev-vdW-DF2 force constants of an adsorbate by finite differences in the DFT code, 3 runs (70 atoms): 400 to 652 s each on 16 vCPUs (Intel Xeon)."]}